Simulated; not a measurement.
{"material": "amorphous B₅₃Mg₂₇Zr₂₀ oxide", "family": "silicate glasses and oxynitrides", "design": {"base": "B", "second": "Zr", "second_percent": 20, "third": "Mg", "third_percent": 27, "fourth": null, "fourth_percent": 0, "nitrogen": 0}, "nominal_atomic_percent": {"B": 21.5, "Mg": 10.95, "O": 59.43, "Zr": 8.11}, "method": "One cell of this glass, which learned potentials quenched from the melt and DFT then relaxed. One cell's values scatter about the glass's. Springs kept the hot anions from pairing. So fast a quench leaves more disorder than a real glass has, and the composition may really crystallise or unmix. VASP then calculated the cells in r²SCAN+rVV10 at one k-point, without spin. A cell counts as relaxed if no force is over 0.15 eV/Å. A learned potential proposes how the ions follow a strain or a field, and directions in which it slides are pinned. That can leave one cell's modulus a fifth too high. The moduli are Voigt's averages, an upper bound. Neighbours are counted within 1.32 times the cation's usual distance to its three nearest anions, and their means are over the cations. The mean bond length averages each kind of bond's median. The formation energy is from the elements' crystals and molecules, whose runs had their own cutoff and k-meshes, with no correction. The electrons' responses are plain r²SCAN's. The spectrum is of independent electrons on a finer mesh, with the empty bands raised by HSE06's shift. Tauc's line is fitted where α is 30,000 to 200,000 per cm, and no gap is given where it ends well below the cells' lowest transitions. The index is at 633 nm, from ε∞ in a finite field, with that spectrum's dispersion.", "check_against_measurements": {"summary": "Against measurements on dense films and bulk glasses of oxides and oxynitrides, this method's mean error, and its root-mean-square error in a change, were: density 1% low and 5% (45 cases); Young's modulus 18% low and 21% (29 cases); index 1% high and 3% (34 cases); dielectric constant κ 3% low and 37% (76 cases); Tauc gap 13% low and 23% (31 cases, and 1 with no value). Over amorphous materials of all sorts, they were 1% high and 2% for 50 bond lengths, and 1% high and 13% for 53 coordination numbers. No formation energy or thermal conductivity was compared.", "properties": {"density": {"bar": "met", "least_change_taken_as_resolved": "12%"}, "Young's modulus": {"bar": "missed, with an error in a change of 21% (23% among films), against a bar of 11% and 64% for predicting no change", "least_change_taken_as_resolved": "26%"}, "refractive index": {"bar": "missed, with an error in a change of 4.1% among films, against a bar of 3.5% and 19% for predicting no change", "least_change_taken_as_resolved": "7%"}, "dielectric constant κ": {"bar": "missed, with an error in a change of 37% (45% among films), against a bar of 15% and 90% for predicting no change", "least_change_taken_as_resolved": "57%"}, "Tauc gap": {"bar": "missed, with an error in a change of 23%, against a bar of 9% and 39% for predicting no change", "least_change_taken_as_resolved": "26%"}, "mean bond length": {"bar": "missed, with an error in a change of 2.7% among films, against a bar of 2% and 22% for predicting no change", "least_change_taken_as_resolved": "4%"}, "mean coordination number": {"bar": "missed, with an error in a change of 13% (15% among films), against a bar of 10% and 69% for predicting no change", "least_change_taken_as_resolved": "17%"}}}, "atoms_in_the_cell": {"B": 22, "Mg": 11, "O": 60, "Zr": 8}, "density_g_per_cm3": 3.348, "youngs_modulus_gpa": 100.712, "mean_coordination": 4.415, "mean_bond_length_angstrom": 1.825, "formation_energy_ev_per_atom": -2.923, "static_dielectric_constant": 9.657, "refractive_index": 1.753, "tauc_gap_ev": 5.587, "bulk_modulus_gpa": 81.244, "shear_modulus_gpa": 38.933, "electronic_dielectric_constant": 3.011, "hse06_gap_between_levels_at_gamma_ev": 5.458, "failures": [], "structure_from_the_learned_potential": {"cubic_cell_side_angstrom": 10.305, "positions_angstrom": {"B": [[3.37, 5.829, 1.962], [0.074, 1.998, 2.925], [6.921, 6.453, 0.225], [5.662, 3.197, 5.285], [0.316, 5.481, 8.913], [2.323, 8.768, 5.412], [5.873, 0.926, 4.07], [2.002, 0.508, 1.285], [3.974, 4.513, 3.956], [4.871, 9.413, 9.01], [8.03, 5.282, 3.719], [6.101, 5.768, 5.376], [8.458, 8.159, 5.93], [9.063, 1.459, 7.624], [3.055, 2.131, 8.664], [0.997, 8.524, 8.925], [10.104, 2.91, 6.076], [0.859, 10.194, 4.018], [3.755, 2.096, 3.773], [7.988, 9.772, 0.483], [5.024, 7.5, 1.731], [2.334, 3.27, 5.323]], "Mg": [[7.03, 9.966, 6.608], [8.438, 7.561, 8.92], [5.779, 7.149, 7.52], [4.307, 10.178, 1.76], [0.207, 7.195, 4.091], [1.103, 0.476, 7.045], [3.289, 6.321, 5.886], [8.699, 5.58, 6.563], [4.202, 0.644, 6.47], [5.025, 8.625, 4.55], [8.498, 9.958, 3.334]], "O": [[7.617, 4.388, 2.762], [5.277, 4.499, 4.769], [0.252, 4.68, 10.091], [0.505, 3.07, 2.19], [7.821, 0.999, 7.721], [6.135, 6.915, 1.249], [3.899, 5.71, 3.22], [6.725, 0.525, 3.03], [0.156, 9.218, 3.39], [9.405, 7.243, 5.724], [8.707, 3.24, 0.796], [5.328, 2.851, 6.526], [3.566, 9.089, 5.824], [4.41, 0.962, 3.446], [0.448, 6.822, 1.968], [5.234, 6.898, 5.461], [1.941, 8.073, 9.872], [8.241, 6.268, 0.578], [2.972, 1.451, 1.307], [4.1, 5.852, 7.609], [1.97, 7.517, 5.028], [4.396, 2.389, 8.993], [5.73, 0.125, 5.223], [1.584, 5.761, 8.482], [1.481, 9.914, 5.221], [5.649, 2.396, 1.005], [2.866, 4.493, 4.973], [8.748, 9.199, 1.476], [4.512, 8.132, 8.776], [3.102, 2.137, 4.989], [1.003, 1.184, 3.579], [3.777, 6.969, 1.257], [0.759, 0.662, 0.721], [1.178, 3.11, 5.955], [2.74, 1.327, 7.647], [6.61, 6.314, 9.209], [9.776, 1.537, 6.383], [7.753, 0.863, 0.587], [1.241, 9.029, 7.737], [5.006, 8.508, 2.611], [6.923, 3.124, 8.96], [2.317, 9.584, 1.791], [3.907, 3.307, 3.108], [9.361, 5.585, 3.622], [10.05, 8.502, 9.538], [9.89, 1.723, 8.664], [2.664, 4.912, 1.297], [9.494, 5.91, 8.321], [6.6, 5.353, 6.69], [4.498, 4.811, 9.889], [7.432, 9.195, 9.719], [9.189, 3.821, 6.02], [7.592, 8.058, 7.073], [4.851, 10.111, 10.181], [2.192, 2.794, 9.52], [5.425, 10.176, 7.939], [9.081, 1.62, 3.09], [6.208, 2.379, 4.323], [7.244, 5.977, 4.559], [8.22, 9.258, 5.154]], "Zr": [[6.377, 1.249, 9.389], [9.478, 5.096, 1.58], [0.173, 2.574, 0.05], [3.249, 6.459, 9.364], [0.491, 8.612, 1.188], [3.798, 3.238, 0.695], [5.583, 4.259, 8.203], [7.352, 2.394, 2.129]]}}, "structure_relaxed_by_dft": {"cubic_cell_side_angstrom": 10.287, "positions_angstrom": {"B": [[3.348, 5.852, 1.956], [0.086, 2.006, 2.918], [6.919, 6.436, 0.23], [5.666, 3.196, 5.276], [0.322, 5.465, 8.876], [2.318, 8.761, 5.431], [5.872, 0.922, 4.059], [2.006, 0.498, 1.292], [3.962, 4.521, 3.946], [4.857, 9.384, 9.001], [8.019, 5.286, 3.715], [6.075, 5.763, 5.359], [8.447, 8.142, 5.915], [9.034, 1.444, 7.596], [3.053, 2.135, 8.648], [0.99, 8.512, 8.898], [10.049, 2.906, 6.034], [0.871, 10.181, 4.01], [3.74, 2.097, 3.761], [7.968, 9.736, 0.481], [5.027, 7.5, 1.735], [2.315, 3.274, 5.312]], "Mg": [[7.009, 9.937, 6.595], [8.421, 7.548, 8.903], [5.773, 7.128, 7.512], [4.313, 10.169, 1.764], [0.223, 7.179, 4.089], [1.094, 0.499, 7.031], [3.249, 6.3, 5.931], [8.667, 5.575, 6.547], [4.198, 0.66, 6.457], [5.013, 8.608, 4.559], [8.483, 9.928, 3.324]], "O": [[7.617, 4.373, 2.763], [5.267, 4.497, 4.759], [0.245, 4.657, 10.05], [0.509, 3.089, 2.186], [7.794, 0.985, 7.711], [6.128, 6.9, 1.249], [3.889, 5.715, 3.208], [6.721, 0.514, 3.018], [0.166, 9.199, 3.382], [9.4, 7.227, 5.714], [8.692, 3.225, 0.787], [5.334, 2.844, 6.518], [3.563, 9.091, 5.838], [4.402, 0.964, 3.439], [0.471, 6.798, 1.961], [5.196, 6.886, 5.469], [1.93, 8.04, 9.845], [8.242, 6.25, 0.589], [2.975, 1.444, 1.311], [4.104, 5.814, 7.622], [1.967, 7.506, 5.043], [4.396, 2.396, 8.981], [5.721, 0.129, 5.217], [1.595, 5.739, 8.444], [1.477, 9.912, 5.224], [5.636, 2.392, 1.008], [2.854, 4.5, 4.971], [8.735, 9.17, 1.475], [4.509, 8.095, 8.778], [3.092, 2.143, 4.984], [1.024, 1.187, 3.553], [3.774, 6.988, 1.256], [0.755, 0.66, 0.734], [1.141, 3.124, 5.915], [2.734, 1.341, 7.621], [6.614, 6.291, 9.189], [9.735, 1.529, 6.348], [7.738, 0.85, 0.58], [1.235, 9.029, 7.712], [5.013, 8.504, 2.622], [6.936, 3.106, 8.956], [2.325, 9.551, 1.791], [3.887, 3.312, 3.095], [9.355, 5.582, 3.625], [10.025, 8.497, 9.518], [9.886, 1.689, 8.627], [2.648, 4.942, 1.263], [9.482, 5.913, 8.289], [6.59, 5.345, 6.673], [4.535, 4.805, 9.911], [7.402, 9.147, 9.705], [9.126, 3.813, 5.988], [7.577, 8.038, 7.063], [4.834, 10.091, 10.17], [2.191, 2.793, 9.513], [5.405, 10.149, 7.923], [9.076, 1.614, 3.081], [6.205, 2.38, 4.306], [7.213, 5.991, 4.532], [8.193, 9.239, 5.137]], "Zr": [[6.358, 1.24, 9.375], [9.484, 5.07, 1.585], [0.169, 2.552, 0.032], [3.247, 6.428, 9.375], [0.496, 8.59, 1.187], [3.788, 3.24, 0.714], [5.6, 4.255, 8.204], [7.342, 2.391, 2.127]]}}, "run_times": ["melt and quench on the learned potential PET-MAD-S 1.6 (with VASP's single points, to correct its pressure), 6 runs (96 to 104 atoms): 5,389 to 5,740 s each on 4 vCPUs (AMD EPYC).", "r²SCAN+rVV10 relaxation in VASP, 6 runs (96 to 104 atoms): 192 to 719 s each on 16 vCPUs (AMD EPYC, Intel Xeon).", "r²SCAN response to a field in VASP, 4 runs (96 to 101 atoms): 526 to 4,315 s each on 16 vCPUs (AMD EPYC, Intel Xeon).", "r²SCAN+rVV10 force constants in VASP, 4 runs (96 to 101 atoms): 432 to 526 s each on 16 vCPUs (AMD EPYC, Intel Xeon).", "r²SCAN+rVV10 elastic constants in VASP, 4 runs (96 to 101 atoms): 574 to 4,139 s each on 16 vCPUs (AMD EPYC, Intel Xeon).", "HSE06 levels in VASP, 4 runs (96 to 101 atoms): 116 to 150 s each on 16 vCPUs (AMD EPYC, Intel Xeon).", "r²SCAN optical spectrum in VASP, 4 runs (96 to 101 atoms): 389 to 494 s each on 16 vCPUs (AMD EPYC, Intel Xeon).", "r²SCAN+rVV10 elastic constants in VASP, with no result, 2 runs: 940 to 1,005 s each on 16 vCPUs (AMD EPYC)."]}